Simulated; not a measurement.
{"formula": "Tl3Mo10O30", "space_group": "C2/m", "property": "magnetic moments under pressure", "method": {"name": "r²SCAN+U (U = 2.7 eV on Mo), from cells of slightly less and more volume with the shape and atoms relaxed, at 0 K", "program": "dft", "known_error": "In our tests of r²SCAN on three strongly magnetic metals, the net moment's fall with pressure was within 12% of the measured one in two of them, but three times too small in YFe₂, and in 29 crystals whose d ln m/d ln V was 1 or more, another meta-GGA found no magnetic order in half, and typically differed by a factor of two in the rest."}, "notes": ["The values leave out spin–orbit coupling.", "The remaining notes are on the crystal's structure and ground state.", "r²SCAN+U can choose the wrong magnetic order, or give one to a crystal that really has none."], "caution": "Some of these results are doubtful; see the notes after them.", "structure": {"cell": {"a": 18.755, "b": 7.549, "c": 10.188, "beta": 119.52}, "sites": [["Tl", "2a", 0, 0, 0], ["Tl", "4i", 0.3121, 0, 0.7646], ["Mo", "4i", 0.2757, 0, 0.3281], ["Mo", "8j", 0.0773, 0.2435, 0.4571], ["Mo", "8j", 0.1393, 0.2509, 0.8446], ["O", "4e", 0.25, 0.25, 0], ["O", "4i", 0.0767, 0, 0.4907], ["O", "4i", 0.1419, 0, 0.8268], ["O", "4i", 0.1843, 0, 0.1645], ["O", "4i", 0.2509, 0, 0.4695], ["O", "4i", 0.3429, 0, 0.1904], ["O", "4i", 0.4107, 0, 0.5079], ["O", "8j", 0.0399, 0.2578, 0.6448], ["O", "8j", 0.0904, 0.28, 0.9438], ["O", "8j", 0.0968, 0.238, 0.3119], ["O", "8j", 0.1846, 0.2583, 0.6577]], "relaxed_in": "r²SCAN+U (U = 2.7 eV on Mo)", "starting_structure": "a calculated one from the Materials Project"}, "values": {"log_moment_slope_with_log_volume": 0.03, "hydrostatic_bulk_modulus_GPa": 34.7}, "ground_state": {"method": "r²SCAN+U", "program": "dft", "energy_above_hull_meV_per_atom": 16, "magnetic_order": "ferromagnetic", "kind_of_order_is_decided_in_this_method": false}, "notes_on_the_results": {"notes": ["With 2% less and more volume (steps of 0.02 in ln V), and the shape and atoms relaxed, in the same magnetic order, the pressure changes by +0.76 and −0.63 GPa, which is a bulk modulus of 34.7 GPa. Each 1% of volume changes a by 0.68%, b by 0.04% and c by 0.63%, and the angles too.", "The integral of the spin density's size, which is 0.09 μB per atom, changes by −0.05% when squeezed and by +0.07% when stretched, so d ln m/d ln V is 0.03. The net moment doesn't change.", "Its elastic constants didn't settle whether the structure is mechanically stable, and these results are for it with its symmetry kept.", "The remaining notes are on the crystal's structure and ground state.", "The magnetic order is undecided, since the lowest states are too close to rank with confidence.", "The crystal comes out as a metal with its U, which suits insulators: a U favours moments, and an order of charges or orbitals that would open a gap can be missed."]}, "run_times": {"this_property": ["r²SCAN+U relaxation in a fixed cell, 9 runs (43 atoms, 135 k-points, spin-polarised): from 1.8 min (4 steps) to 11 min (9 steps) on 16 vCPUs, summing to 36 min."]}}